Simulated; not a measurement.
{"formula": "BaLaO", "space_group": "P4/nmm", "property": "a calculation that gave no result", "of": {"calculation": "the vibrations' shifts with pressure"}, "method": {"name": "the vibrations' shifts with pressure, for the crystal as relaxed in r²SCAN+rVV10", "program": "dft"}, "notes": ["The remaining notes are on the crystal's structure and ground state.", "Without a U, r²SCAN+rVV10 can turn an insulating oxide or halide with moments into a metal.", "r²SCAN+rVV10 can give a metal moments that are too large, or that the real one lacks, and can choose the wrong order."], "caution": "The crystal's structure or ground state is in some doubt; see the notes after the results.", "structure": {"origin_choice": 2, "cell": {"a": 4.183, "c": 13.168}, "sites": [["Ba", "2c", 0.25, 0.25, 0.3641], ["La", "2c", 0.25, 0.25, 0.9132], ["O", "2a", 0.75, 0.25, 0]], "relaxed_in": "r²SCAN+rVV10", "starting_structure": "a calculated one from the Alexandria database"}, "ground_state": {"method": "r²SCAN+rVV10", "program": "dft", "energy_above_hull_meV_per_atom": 52, "magnetic_order": "ferromagnetic", "kind_of_order_is_decided_in_this_method": false}, "notes_on_the_results": {"notes": ["The force constants of the relaxed, squeezed and stretched cells couldn't all be had. The electrons settled in another state.", "The remaining notes are on the crystal's structure and ground state.", "The magnetic order is undecided, since the lowest states are too close to rank with confidence."]}, "run_times": {"this_calculation": ["r²SCAN+rVV10 relaxation in a fixed cell, 5 runs (6 atoms, 392 k-points, spin-polarised): from 19 s (2 steps) to 30 s (3 steps) on 16 vCPUs, summing to 2.1 min.", "r²SCAN+rVV10 finite-difference Γ-point phonons with their ground state (6 atoms, 392 k-points, spin-polarised): 8.6 min on 16 vCPUs (Intel Xeon).", "Together these used 2.9 vCPU-hours."]}}